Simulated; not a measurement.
{"formula": "BaSr2In", "space_group": "P4mm", "property": "magnetic moments under pressure", "method": {"name": "r²SCAN, from cells of slightly less and more volume with the shape and atoms relaxed, at 0 K", "program": "dft", "known_error": "In our tests of r²SCAN on three strongly magnetic metals, the net moment's fall with pressure was within 12% of the measured one in two of them, but three times too small in YFe₂, and in 29 crystals whose d ln m/d ln V was 1 or more, another meta-GGA found no magnetic order in half, and typically differed by a factor of two in the rest."}, "caution": "The crystal's structure or ground state is in some doubt; see the notes after the results.", "values": {"log_moment_slope_with_log_volume": -0.18, "hydrostatic_bulk_modulus_GPa": 15.8}, "structure": {"cell": {"a": 4.151, "c": 11.023}, "sites": [["Ba", "1a", 0, 0, 0], ["Sr", "1a", 0, 0, 0.3703], ["Sr", "1b", 0.5, 0.5, 0.6727], ["In", "1b", 0.5, 0.5, 0.2002]], "relaxed_in": "r²SCAN", "starting_structure": "a calculated one from the Alexandria database"}, "ground_state": {"method": "r²SCAN", "program": "dft", "energy_above_hull_meV_per_atom": 49, "magnetic_order": "antiferromagnetic"}, "notes_on_the_results": {"notes": ["With 2% less and more volume (steps of 0.02 in ln V), and the shape and atoms relaxed, in the same magnetic order, the pressure changes by +0.33 and −0.30 GPa, which is a bulk modulus of 15.8 GPa. Each 1% of volume changes a by 0.34% and c by 0.32%.", "The integral of the spin density's size, which is 0.34 μB per atom, changes by +0.35% when squeezed and by −0.39% when stretched, so d ln m/d ln V is −0.18.", "The remaining notes are on the crystal's structure and ground state.", "Only some starts reach its moments, and DFT often gives such a metal moments that the real one lacks, so this one's may not be real."]}, "run_times": {"this_property": ["r²SCAN relaxation in a fixed cell, 5 runs (8 atoms, 288 k-points, spin-polarised): from 19 s (1 step) to 41 s (3 steps) on 16 vCPUs (AMD EPYC), summing to 2.3 min."]}}